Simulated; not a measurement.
{"series": "A metal's adatom takes a ligand from the terrace and desorbs (the metal and its face: Ru on RuAl(110); the element that it takes: Br; its other ligands, which are O atoms: 0; the atoms of that element on the cell's terrace: 1)", "what_changes": "the atoms of that element that it already has", "about": "These values are gathered from the members' own records, and the series may have further members that aren't given here. A pair of members is compared in the methods that have both. The methods disagree on it if two put it in opposite orders, each by more than any stated margin, and it's otherwise too close to tell if one is within that margin. Signs are counted likewise. A percentage is null where the mean size is within the margin. Agreement between methods doesn't show that they're right.", "quantities": [{"quantity": "the barrier to the ligand's uptake, from the lowest earlier minimum, in eV", "methods_and_checks": ["Plane-wave PAW DFT on slabs in the DFT code, with no zero-point terms. A learned potential proposed the structures, r²SCAN+rVV10 converged them, and any other method is a single point on those. This sort of step hasn't been checked against measurements. In a related check of 14 measured bonds of H, O, Cl and I atoms to metals, r²SCAN+rVV10 overbound by a mean 12% (28% in the four with a halogen), where RPBE erred by 5%. RPBE has no dispersion term, so can put a state that dispersion binds, as it does a large adsorbed molecule, far too high. The methods' agreement is therefore also counted without it. Each member's path starts from just one arrangement. So a difference of several tenths of an eV, or as much as a barrier itself, may only reflect the side from which the ligand comes, or a missed path."], "members": [{"member": "0", "note": "Its own record lists a doubt. The barrier's saddle is that of the approach across the terrace, with the new bond's atoms still 4.9 Å apart. Its path ends 0.17 eV above the lowest adsorbed product found. The new bond forms over another saddle than the barrier's, which r²SCAN+rVV10 puts at +0.38 eV from the surface before the step.", "r²SCAN+rVV10": 0.45, "rev-vdW-DF2": 0.47, "RPBE": 0.41}, {"member": "1", "note": "Its own record lists a doubt. The barrier counts from before a move of 2.0 Å to the path's start, whose own saddle wasn't located. ", "r²SCAN+rVV10": 0.57, "rev-vdW-DF2": 0.6, "RPBE": 0.66}], "agreement": {"margin": 0.03, "all methods but RPBE": {"on_each_member's_sign": {"agree": 2, "disagree": 0}, "on_each_pair's_order": {"agree": 1, "disagree": 0}}, "all methods": {"on_each_member's_sign": {"agree": 2, "disagree": 0}, "on_each_pair's_order": {"agree": 1, "disagree": 0}}, "rev-vdW-DF2 against r²SCAN+rVV10": {"on_each_member's_sign": {"agree": 2, "disagree": 0}, "on_each_pair's_order": {"agree": 1, "disagree": 0}, "mean_difference": 0.025, "mean_absolute_difference_as_percent_of_the_mean_size": 4.9, "mean_absolute_difference_in_changes_between_members_as_percent_of_their_mean_size": 8.3}, "RPBE against r²SCAN+rVV10": {"on_each_member's_sign": {"agree": 2, "disagree": 0}, "on_each_pair's_order": {"agree": 1, "disagree": 0}, "mean_difference": 0.025, "mean_absolute_difference_as_percent_of_the_mean_size": 12.7, "mean_absolute_difference_in_changes_between_members_as_percent_of_their_mean_size": 108.3}}}, {"quantity": "the reaction energy of the ligand's uptake, to the lowest adsorbed product found, in eV", "methods_and_checks": ["Plane-wave PAW DFT on slabs in the DFT code, with no zero-point terms. A learned potential proposed the structures, r²SCAN+rVV10 converged them, and any other method is a single point on those. This sort of step hasn't been checked against measurements. In a related check of 14 measured bonds of H, O, Cl and I atoms to metals, r²SCAN+rVV10 overbound by a mean 12% (28% in the four with a halogen), where RPBE erred by 5%. RPBE has no dispersion term, so can put a state that dispersion binds, as it does a large adsorbed molecule, far too high. The methods' agreement is therefore also counted without it."], "members": [{"member": "0", "note": "Its own record lists a doubt.", "r²SCAN+rVV10": 0.03, "rev-vdW-DF2": 0.0, "RPBE": -0.24}, {"member": "1", "note": "Its own record lists a doubt.", "r²SCAN+rVV10": 0.22, "rev-vdW-DF2": 0.22, "RPBE": 0.3}], "agreement": {"margin": 0.03, "all methods but RPBE": {"on_each_member's_sign": {"agree": 1, "disagree": 0, "too_close_to_tell": 1}, "on_each_pair's_order": {"agree": 1, "disagree": 0}}, "all methods": {"on_each_member's_sign": {"agree": 1, "disagree": 0, "too_close_to_tell": 1}, "on_each_pair's_order": {"agree": 1, "disagree": 0}}, "rev-vdW-DF2 against r²SCAN+rVV10": {"on_each_member's_sign": {"agree": 1, "disagree": 0, "too_close_to_tell": 1}, "on_each_pair's_order": {"agree": 1, "disagree": 0}, "mean_difference": -0.015, "mean_absolute_difference_as_percent_of_the_mean_size": 12.0, "mean_absolute_difference_in_changes_between_members_as_percent_of_their_mean_size": 15.8}, "RPBE against r²SCAN+rVV10": {"on_each_member's_sign": {"agree": 1, "disagree": 0, "too_close_to_tell": 1}, "on_each_pair's_order": {"agree": 1, "disagree": 0}, "mean_difference": -0.095, "mean_absolute_difference_as_percent_of_the_mean_size": 140.0, "mean_absolute_difference_in_changes_between_members_as_percent_of_their_mean_size": 184.2}}}, {"quantity": "the desorption energy of the lowest adsorbed product found, in eV", "methods_and_checks": ["Plane-wave PAW DFT on slabs in the DFT code, with no zero-point terms. A learned potential proposed the structures, r²SCAN+rVV10 converged them, and any other method is a single point on those. This sort of step hasn't been checked against measurements. In a related check of 14 measured bonds of H, O, Cl and I atoms to metals, r²SCAN+rVV10 overbound by a mean 12% (28% in the four with a halogen), where RPBE erred by 5%. RPBE has no dispersion term, so can put a state that dispersion binds, as it does a large adsorbed molecule, far too high. The methods' agreement is therefore also counted without it."], "members": [{"member": "0", "note": "Its own record lists a doubt.", "r²SCAN+rVV10": 5.37, "rev-vdW-DF2": 5.7, "RPBE": 4.6}, {"member": "1", "note": "Its own record lists a doubt.", "r²SCAN+rVV10": 4.82, "rev-vdW-DF2": 5.13, "RPBE": 3.55}], "agreement": {"margin": 0.03, "all methods but RPBE": {"on_each_member's_sign": {"agree": 2, "disagree": 0}, "on_each_pair's_order": {"agree": 1, "disagree": 0}}, "all methods": {"on_each_member's_sign": {"agree": 2, "disagree": 0}, "on_each_pair's_order": {"agree": 1, "disagree": 0}}, "rev-vdW-DF2 against r²SCAN+rVV10": {"on_each_member's_sign": {"agree": 2, "disagree": 0}, "on_each_pair's_order": {"agree": 1, "disagree": 0}, "mean_difference": 0.32, "mean_absolute_difference_as_percent_of_the_mean_size": 6.3, "mean_absolute_difference_in_changes_between_members_as_percent_of_their_mean_size": 3.6}, "RPBE against r²SCAN+rVV10": {"on_each_member's_sign": {"agree": 2, "disagree": 0}, "on_each_pair's_order": {"agree": 1, "disagree": 0}, "mean_difference": -1.02, "mean_absolute_difference_as_percent_of_the_mean_size": 20.0, "mean_absolute_difference_in_changes_between_members_as_percent_of_their_mean_size": 90.9}}}, {"quantity": "the reaction energy, to the product in the gas, in eV", "methods_and_checks": ["Plane-wave PAW DFT on slabs in the DFT code, with no zero-point terms. A learned potential proposed the structures, r²SCAN+rVV10 converged them, and any other method is a single point on those. This sort of step hasn't been checked against measurements. In a related check of 14 measured bonds of H, O, Cl and I atoms to metals, r²SCAN+rVV10 overbound by a mean 12% (28% in the four with a halogen), where RPBE erred by 5%. RPBE has no dispersion term, so can put a state that dispersion binds, as it does a large adsorbed molecule, far too high. The methods' agreement is therefore also counted without it."], "members": [{"member": "0", "note": "Its own record lists a doubt.", "r²SCAN+rVV10": 5.4, "rev-vdW-DF2": 5.71, "RPBE": 4.36}, {"member": "1", "note": "Its own record lists a doubt.", "r²SCAN+rVV10": 5.04, "rev-vdW-DF2": 5.36, "RPBE": 3.85}], "agreement": {"margin": 0.03, "all methods but RPBE": {"on_each_member's_sign": {"agree": 2, "disagree": 0}, "on_each_pair's_order": {"agree": 1, "disagree": 0}}, "all methods": {"on_each_member's_sign": {"agree": 2, "disagree": 0}, "on_each_pair's_order": {"agree": 1, "disagree": 0}}, "rev-vdW-DF2 against r²SCAN+rVV10": {"on_each_member's_sign": {"agree": 2, "disagree": 0}, "on_each_pair's_order": {"agree": 1, "disagree": 0}, "mean_difference": 0.315, "mean_absolute_difference_as_percent_of_the_mean_size": 6.0, "mean_absolute_difference_in_changes_between_members_as_percent_of_their_mean_size": 2.8}, "RPBE against r²SCAN+rVV10": {"on_each_member's_sign": {"agree": 2, "disagree": 0}, "on_each_pair's_order": {"agree": 1, "disagree": 0}, "mean_difference": -1.11, "mean_absolute_difference_as_percent_of_the_mean_size": 21.4, "mean_absolute_difference_in_changes_between_members_as_percent_of_their_mean_size": 41.7}}}]}